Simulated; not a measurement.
{"formula": "MoS2", "space_group": "R3m", "property": "dielectric response", "method": {"name": "r²SCAN perturbation theory for the field, and r²SCAN+rVV10 finite displacements for the vibrations, at 0 K", "program": "dft", "known_error": "In our tests against measurements, in r²SCAN, electronic permittivities over 5, in transition metals' compounds, were typically 16% too high (12 crystals), and static ones under 20 in those compounds were 13% off (10, mostly measured at room temperature)."}, "notes": ["In our tests on crystals that have gaps under 1.5 eV and no Pb or Bi, the electronic permittivity was up to 40% off.", "The indices and the reflectance, at normal incidence, hold well below the gap and above the vibrations, and the polarisability is by Clausius and Mossotti's relation. A single permittivity is a mean over directions, and the single index and the reflectance follow from the mean electronic permittivity. The principal indices are listed lowest first, and the birefringence is their spread.", "Tensors have x along a and y in the plane of a and b, and a Born tensor is that of the atom at its site's listed position, with a row for each direction of the field. An element's sites are numbered in the structure's order.", "The listed frequencies are harmonic, at Γ and transverse, with each degenerate set given once. Stability away from Γ wasn't calculated.", "The static permittivity is for a cell that keeps its shape, so it leaves out any part from a piezoelectric strain."], "caution": "The crystal's structure or ground state is in some doubt; see the notes after the results.", "values": {"static_permittivity": 11.9, "electronic_permittivity": 11.9, "ionic_permittivity": 0.09, "refractive_index": 3.44, "principal_refractive_indices": [2.432, 3.85, 3.85], "birefringence": 1.418, "reflectance_below_the_gap": 0.302, "electronic_polarisability_Å3_per_formula_unit": 10.1, "static_permittivity_tensor": [[14.9, 0, 0], [0, 14.9, 0], [0, 0, 5.94]], "electronic_permittivity_tensor": [[14.8, 0, 0], [0, 14.8, 0], [0, 0, 5.91]], "born_charges_e": [{"site": "Mo", "mean": -0.74, "tensor": [[-0.85, 0, 0], [0, -0.85, 0], [0, 0, -0.52]]}, {"site": "S1", "mean": 0.39, "tensor": [[0.44, 0, 0], [0, 0.44, 0], [0, 0, 0.29]]}, {"site": "S2", "mean": 0.35, "tensor": [[0.42, 0, 0], [0, 0.42, 0], [0, 0, 0.22]]}], "infrared_active_frequencies_cm-1": [288, 384, 416, 469], "permittivity_that_each_adds": [0.0, 0.08, 0.0, 0.01], "other_optical_frequencies_cm-1": [], "highest_polar_longitudinal_frequency_cm-1": 471}, "measured": ["The measured refractive index is 4.12, for light of 1,520 nm polarised in the basal plane, by near-field imaging, on thin flakes (Xu et al., arXiv:2204.12618, 2022).", "An index that is measured with visible or near-infrared light lies above its long-wavelength limit, and the more so the nearer the light is to the gap.", "Measured on MoS2 (2H, P63/mmc): electronic permittivity 6.25 (single crystal, along c, 298 K, infrared reflectance).", "Measured on MoS2 (2H, P63/mmc): electronic permittivity 15.2 (in the basal plane, infrared reflectivity).", "Measured on MoS2 (P63/mmc): highest zone-centre phonon 470 cm⁻¹ (300 K, infrared reflectivity).", "Measured: refractive index 4.6 (3-layer polytype, at 760 nm, in the basal plane, s-SNOM imaging of waveguide modes).", "Measured on MoS2 (P63/mmc): size of the birefringence 2.3 (single crystal).", "Measured on MoS2 (layered, uniaxial, P63/mmc): size of the birefringence 1.34 (at 1550 nm, optically negative, spectroscopic ellipsometry).", "Measured on MoS2 (2H, P63/mmc): static permittivity 15.4 (in the basal plane, infrared reflectivity).", "Measured on MoS2 (2H, P63/mmc): static permittivity 6.28 (single crystal, along c, 298 K, derived from single-oscillator fit, infrared reflectance)."], "structure": {"cell": {"a": 3.175, "c": 18.585}, "sites": [["Mo", "3a", 0, 0, 0], ["S", "3a", 0, 0, 0.2497], ["S", "3a", 0, 0, 0.417]], "relaxed_in": "r²SCAN+rVV10", "starting_structure": "a measured one from the Crystallography Open Database"}, "ground_state": {"method": "r²SCAN+rVV10", "program": "dft", "energy_above_hull_meV_per_atom": 0, "magnetic_order": "none"}, "notes_on_the_results": {"notes": ["Of the 0.09 that the ions add to the mean permittivity, 0.08 comes from the vibration at 384 cm⁻¹ (kinetic energy 60% S and 40% Mo) and 0.01 from that at 469 cm⁻¹ (60% S and 40% Mo). The polar vibrations' mean frequency, weighted by what each adds and taken over inverse squares, is 391 cm⁻¹.", "The lowest optical vibration's kinetic energy is 100% S, and the highest one's 60% S and 40% Mo.", "The remaining notes are on the crystal's structure and ground state.", "At its size, the gap in r²SCAN+rVV10 is typically 20 to 40% too narrow, by our tests, and can be under half the real one."]}, "run_times": {"this_property": ["r²SCAN+rVV10 finite-difference Γ-point phonons with their ground state (3 atoms, 338 k-points): 97 s on 4 vCPUs (AMD EPYC).", "r²SCAN DFPT permittivity and Born charges with their ground state (3 atoms, 338 k-points, 2,704-point k-mesh for the field's response in a reduced basis): 88 s on 16 vCPUs (AMD EPYC).", "Together these used 30 vCPU-minutes."]}}